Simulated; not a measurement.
{"formula": "MnVSb2O8", "space_group": "Cmmm", "property": "electronic permittivity and Born charges", "method": {"name": "HSE06 perturbation theory, with the ions held, on the structure from r²SCAN+U (U = 1.7 eV on Mn and 1 eV on V), in its magnetic order and averaged over that order's domains", "program": "dft", "known_error": "In our tests of HSE06 on 15 magnetic insulators, beside four in which it gave no value or didn't finish, the electronic permittivity was typically 6% from the measured one, and no crystal's mean error was much over 10%, except in two compounds of Eu, whose values were 20 and 51% too high."}, "notes": ["The indices and the reflectance, at normal incidence, hold well below the gap and above the vibrations, and the polarisability is by Clausius and Mossotti's relation. A single permittivity is a mean over directions, and the single index and the reflectance follow from the mean electronic permittivity. The principal indices are listed lowest first, and the birefringence is their spread.", "Tensors have x along a and y in the plane of a and b, and a Born tensor is that of the atom at its site's listed position, with a row for each direction of the field. An element's sites are numbered in the structure's order.", "The structure's stability wasn't tested in HSE06.", "The values leave out spin–orbit coupling.", "The remaining notes are on the crystal's structure and ground state.", "In our tests on oxides, the gap in r²SCAN with a U missed measured ones by 0.5 eV on average, and was about as often too wide as too narrow.", "r²SCAN+U can choose the wrong magnetic order, or give one to a crystal that really has none."], "caution": "Some of these results are doubtful; see the notes after them.", "values": {"electronic_permittivity": 4.45, "refractive_index": 2.11, "principal_refractive_indices": [1.981, 2.111, 2.229], "birefringence": 0.247, "reflectance_below_the_gap": 0.127, "electronic_polarisability_Å3_per_formula_unit": 17.1, "electronic_permittivity_tensor": [[4.45, 0, 0], [0, 3.93, 0], [0, 0, 4.97]], "born_charges_e": [{"site": "Mn", "mean": 3.53, "tensor": [[3.04, 0, 0], [0, 3.22, 0], [0, 0, 4.33]]}, {"site": "V", "mean": 3.63, "tensor": [[2.65, 0, 0], [0, 4.02, 0], [0, 0, 4.22]]}, {"site": "Sb", "mean": 5.02, "tensor": [[5.64, 0, 0], [0, 3.96, 0], [0, 0, 5.47]]}, {"site": "O1", "mean": -2.04, "tensor": [[-1.39, 0, 0], [0, -2.36, 0], [0, 0, -2.37]]}, {"site": "O2", "mean": -2.21, "tensor": [[-1.41, 0, 0], [0, -2.86, 0], [0, 0, -2.35]]}, {"site": "O3", "mean": -2.18, "tensor": [[-2.84, 0, -0.1], [0, -1.18, 0], [-0.06, 0, -2.51]]}]}, "structure": {"cell": {"a": 6.448, "b": 6.785, "c": 6.117}, "sites": [["Mn", "2a", 0, 0, 0], ["V", "2d", 0, 0, 0.5], ["Sb", "4l", 0, 0.5, 0.2472], ["O", "4i", 0, 0.3114, 0], ["O", "4j", 0, 0.3073, 0.5], ["O", "8o", 0.1948, 0, 0.2461]], "relaxed_in": "r²SCAN+U (U = 1.7 eV on Mn and 1 eV on V)", "starting_structure": "a calculated one from the Alexandria database"}, "ground_state": {"method": "r²SCAN+U", "program": "dft", "energy_above_hull_meV_per_atom": 38, "magnetic_order": "antiferromagnetic"}, "notes_on_the_results": {"notes": ["Where the gap without exact exchange is narrow or closed, as it is here, HSE06's electronic permittivity can be far off."]}, "run_times": {"this_property": ["HSE06 single point (24 atoms, 30 k-points, spin-polarised): 7.1 min on 16 vCPUs (Intel Xeon).", "HSE06 DFPT permittivity and Born charges with their ground state (24 atoms, 30 k-points, further k-points of its own for the field's response, spin-polarised): 5.0 min on 32 vCPUs (Intel Xeon).", "Together these used 4.6 vCPU-hours."]}}